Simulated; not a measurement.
{"formula": "Hf3O3N2", "space_group": "Cm", "property": "point defect", "of": {"defect": "Mn on Hf's site", "site": ["Hf", "2a", 0.7263, 0, 0.8844]}, "method": {"name": "r²SCAN supercell at one k-point, searched from several starting structures in PBEsol, relaxed in VASP, given its energies by single points in our DFT code, corrected for its size, and set against HSE06's band edges", "program": "VASP 6.6.1 for the supercells' structures, with our DFT code for their energies, our DFT code for the band edges and the permittivity, and pydefect 0.10.1 for the correction", "known_error": "Twenty-nine levels of Ti to Cu, nearly all in tetrahedral semiconductors, were 0.2 eV from measured ones on average, but both in gaps of over 3.5 eV were 0.8 too high; formation energies were 0.5 eV off for Schottky and Frenkel pairs, nearly all in halides, and a like calculation of neutral oxygen vacancies was 0.8 eV off. All those tests but the oxygen vacancies' had VASP's energies for the supercells, and not our DFT code's. The cells weren't relaxed again in our DFT code, which would usually change the energies only slightly. A capture's relaxation and emission peak are more sensitive to that."}, "notes": ["Where Mn has a partly filled d or f shell, its levels are less sure, since r²SCAN misplaces such a shell.", "The remaining notes are on the crystal's structure and ground state.", "The gap in r²SCAN is typically 20 to 30% too narrow, by our tests."], "caution": "Some of these results are doubtful; see the notes after them.", "structure": {"cell": {"a": 10.568, "b": 3.988, "c": 10.609, "beta": 90.64}, "sites": [["Hf", "2a", 0, 0, 0], ["Hf", "2a", 0.0063, 0, 0.3844], ["Hf", "2a", 0.055, 0, 0.6908], ["Hf", "2a", 0.6798, 0, 0.1912], ["Hf", "2a", 0.7188, 0, 0.4992], ["Hf", "2a", 0.7263, 0, 0.8844], ["O", "2a", 0.1095, 0, 0.1823], ["O", "2a", 0.5532, 0, 0.0202], ["O", "2a", 0.6149, 0, 0.6883], ["O", "2a", 0.8179, 0, 0.3276], ["O", "2a", 0.9054, 0, 0.8198], ["O", "2a", 0.9073, 0, 0.5551], ["N", "2a", 0.1588, 0, 0.8652], ["N", "2a", 0.1623, 0, 0.5205], ["N", "2a", 0.5637, 0, 0.3606], ["N", "2a", 0.8168, 0, 0.0552]], "relaxed_in": "r²SCAN", "starting_structure": "a calculated one from the Alexandria database"}, "values": {"host_band_gap_eV": 4.55, "stable_charges": [3, 2, 1, 0, -1, -2], "transition_levels": [{"charges": "+3/+2", "above_valence_band_eV": 0.49, "below_conduction_band_eV": 4.06}, {"charges": "+2/+1", "above_valence_band_eV": 0.57, "below_conduction_band_eV": 3.98}, {"charges": "+1/0", "above_valence_band_eV": 1.29, "below_conduction_band_eV": 3.25}, {"charges": "0/-1", "above_valence_band_eV": 1.75, "below_conduction_band_eV": 2.8}, {"charges": "-1/-2", "above_valence_band_eV": 2.69, "below_conduction_band_eV": 1.86}], "formation_energy_with_fermi_level_at_valence_band_top_eV": {"+3": 0.19, "+2": 0.68, "+1": 1.25, "0": 2.54, "-1": 4.29, "-2": 6.98, "-3": 11.92}, "formation_energy_with_fermi_level_in_mid_gap_eV": 2.02, "growth_for_these_energies": {"favours_the_defect": "most", "chemical_potentials_from_elements_at_0_K_eV": {"Mn": -0.29, "Hf": -3.06}, "in_equilibrium_with": ["the phases into which the crystal would decompose, in its place", "N₂ gas at 1000 K and 1 bar", "solid HfO₂ from the Materials Project", "solid Hf₂ON₂ from the Materials Project", "solid Mn₃N₂ from the Materials Project"]}, "unpaired_electrons": {"+3": 0, "+2": 1, "+1": 2, "0": 3, "-1": 4, "-2": 5}, "capture_of_a_carrier": {"charge_before": -2, "captures": "hole", "zero_phonon_line_eV": 2.69, "relaxation_energy_eV": 0.94, "mean_phonon_energy_meV": 58, "huang_rhys_factor": 16.1, "classical_barrier_to_nonradiative_capture_eV": 0.82, "emission_peak_if_radiative_eV": 1.75, "emission_width_at_300_K_eV": 0.61}}, "ground_state": {"method": "r²SCAN", "program": "our DFT code", "energy_above_hull_meV_per_atom": 58, "magnetic_order": "none"}, "notes_on_the_results": {"notes": ["Charges from +3 to −3 were calculated, in a supercell of 80 atoms whose images lie 10.6 Å apart. There, at one mean-value k-point, away from Γ, VASP relaxed 44 defect structures with PBEsol, and then, with r²SCAN, the best at each charge that the defect held. A relaxation stops, often at its first step in the second functional, once it is predicted to gain under 4 meV more in the first or 8 meV in the second, and that gain is counted. One that runs out of steps may have up to 50 meV left. The size correction (after Kumagai and Oba) uses a static permittivity of 13 to 22 by axis. Of three sites it is on the one that is lowest at a charge of +3, by 1.24 and 2.97 eV in PBEsol. Its other charges were started only there, and on another site its levels may differ. Of the six sites that Hf has, only three were calculated.", "Aligned by the mean electrostatic potential, HSE06's valence-band top lies 0.50 eV below r²SCAN's, and its conduction-band bottom 0.33 eV above r²SCAN's, whose gap is 3.72 eV with the supercell's settings. These values leave out spin–orbit coupling, which narrows the ground state's gap by 0.02 eV. Unless it is said below, a deep level stays put while those edges move, so its depth changes by that edge's shift.", "The formation energies and levels are from single points in our DFT code with r²SCAN, at the same k-point, on the structures that VASP relaxed: the perfect cell's and the defect's at charges of +3, +2, +1, 0, −1, −2 and −3. The elements' energies are our DFT code's too, as the chemical potentials are. The structures, the spins, the orbitals that decide which states count and the relaxation that follows a capture are VASP's. So are r²SCAN's own gap and band edges above, and the energy by which the perfect crystal traps a carrier, which therefore compares only roughly with the energies here.", "At a charge of +3, it has 3 N at 1.66 to 1.71 Å and 1 O at 1.77 Å, where Hf had 3 O at 2.02 to 2.38 Å and 3 N at 2.04 to 2.13 Å (of which 2 O are now 2.87 to 3.02 Å away), and lies 0.3 Å off the site. At a charge of +2, with one unpaired electron and 76% of the atoms' spin on one Mn, it has 3 N at 1.72 to 1.78 Å and 1 O at 1.81 Å, where Hf had 3 O at 2.02 to 2.38 Å and 3 N at 2.04 to 2.13 Å (of which 2 O are now 2.77 to 2.90 Å away). At a charge of +1, with two unpaired electrons and 88% of the atoms' spin on one Mn, it has 3 N at 1.70 to 1.93 Å and 2 O at 1.89 to 2.42 Å, where Hf had 3 O at 2.02 to 2.38 Å and 3 N at 2.04 to 2.13 Å (of which 1 O is now 2.84 Å away). At a charge of 0, with three unpaired electrons and 93% of the atoms' spin on one Mn, it has 3 N at 1.82 to 2.03 Å and 2 O at 1.93 to 2.23 Å, where Hf had 3 O at 2.02 to 2.38 Å and 3 N at 2.04 to 2.13 Å (of which 1 O is now 2.64 Å away). At a charge of −1, with four unpaired electrons and 93% of the atoms' spin on one Mn, it has 3 N at 1.89 to 2.08 Å and 2 O at 2.06 to 2.30 Å, where Hf had 3 O at 2.02 to 2.38 Å and 3 N at 2.04 to 2.13 Å (of which 1 O is now 2.74 Å away).", "These energies put the crystal 39 meV per atom above its competing phases of other formulas, so it is taken as level with them, which narrows the chemical potentials' range or fixes them.", "At a charge of −2 the defect can capture a hole from the valence-band top, which frees 2.69 eV. The atoms then move, by 2.6 amu^½ Å in mass-weighted distance, and give 0.94 eV to phonons, so the emission peaks at 1.75 eV. Of that relaxation, 0.23 eV is the correction for the cell's size, mostly for the ions' polarisation beyond it. The motion and its forces are only those within the cell. By the forces that set off that motion, the phonons' mean energy is 58 meV, and so the Huang–Rhys factor is 16. That makes the band 0.55 eV wide at half its height in the cold, and 0.61 eV at 300 K. The two states' parabolas cross 0.82 eV up, which is the classical barrier to capture without light. Any error in HSE06's gap passes into these energies. Stiff modes rule the phonons' mean energy, so the Huang–Rhys factor is a lower bound. This isn't the light of a transition within Mn's own d or f shells, which wasn't calculated. The hole is taken from its band's edge, though by this method it first traps itself in this crystal, by perhaps 0.15 eV, which would lower the zero-phonon line by as much. In our tests in GaN, this method's emission peaks were 0.15 to 0.9 eV too low.", "N₂ and O₂ are taken as no richer than at 1000 K and 1 bar, and all else is at 0 K. With the Fermi level less than 1.06 eV below the conduction-band bottom its energy is below zero, so it would form until it had pushed the Fermi level back.", "The level (+3/+2) lies inside r²SCAN's own valence band, and would leave the gap if it moved with that edge to HSE06's. The charge +2 is stable by only 0.04 eV, which is within this method's error, so it may not be stable at all. Its structure at a charge of −2 isn't described here, and may differ by bonds that are broken or made. Only the nearest neighbours are listed, so longer bonds may be left out. HSE06 often makes so wide a gap too narrow, by a few tenths of an eV or, in the widest, by over 2 eV, so levels may lie further from one edge or both than is given, and one just inside the true gap may be missed. The edges' error also passes into the formation energies of charged states, and of those with a shallow or localised carrier.", "The remaining notes are on the crystal's structure and ground state.", "The crystal lies 58 meV per atom above another structure of this formula, one from our own calculations in space group Cmc2_1."]}, "run_times": {"this_property": ["Our DFT code, r²SCAN single point (16 atoms, 48 k-points): 26 s on 4 vCPUs (Intel Xeon).", "Our DFT code, HSE06 single point with band energies (16 atoms, 24 k-points, bands at 5 k-points): 3.0 min on 16 vCPUs (Intel Xeon).", "Our DFT code, r²SCAN single point with band energies (16 atoms, 96 k-points, bands at 4 k-points): 47 s on 4 vCPUs (Intel Xeon).", "Our DFT code, r²SCAN DFPT Γ-point phonons, permittivity and Born charges with their ground state (16 atoms, 48 k-points, further k-points of its own for the field's response): 94 s on 16 vCPUs (Intel Xeon).", "pydefect, finite-size charge corrections, 47 runs: 1 to 4 s each on 4 vCPUs, summing to 94 s.", "Our DFT code, r²SCAN single point, 8 runs (80 atoms, 1 k-point): from 55 s to 3.0 min (spin-polarised, charged cell) on 4 vCPUs (Intel Xeon), summing to 19 min.", "Its runs, timed or not, include those on the perfect crystal, and any on an element, but not those behind its hull of competing phases."]}}